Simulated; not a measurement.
{"material": "amorphous Si₀.₉Hf₀.₁O₁.₄₅N₀.₃₆ on 4H-SiC", "family": "amorphous insulators on GaN and silicon carbide", "design": {"channel": "4H-SiC", "host": "Si", "guest": "Hf", "share": 0.1, "nitrogen": 0.2}, "what": "one cell of amorphous Si₀.₉Hf₀.₁O₁.₄₅N₀.₃₆", "formula": "Hf4N14O59Si36", "method": "Quenched from the melt with the learned potential PET-MAD, which also gave the vibrations, and relaxed with its cell in r²SCAN (our DFT code). The gap with vibrations is from one snapshot, so its difference from the gap at rest is noisy. A gap is at Γ. It passes over one filled level for every 20 anions, and up to as many empty ones that are spread over fewer than ten atoms. The optical permittivity is from r²SCAN in VASP.", "check_against_measurements": {"summary": "Barriers for holes were compared with 18 photoemission values from three groups, mostly of simple oxides on GaN. A change of insulator within one group's values was 0.63 eV off, against 1.03 eV for predicting no change, but among the metal oxides alone it was hardly better than predicting no change. Barriers for electrons failed the same check (1.6 eV off, no better than no change), and oxynitrides, the interface's own dipole and the other properties are unchecked.", "properties": {"barrier for holes": {"bar": "missed, with an error in a change of 0.63 eV, where 0.5 was allowed and predicting no change gives 1.03", "least_change_taken_as_resolved": "0.65 eV"}}, "failed": {"barrier for electrons": "an error in a change of 1.63 eV, against a bar of 0.50 and 1.60 for predicting no change"}}, "known_limit": "Against 12 measured cases on GaN and SiC, ten of this method's conduction edges were within about 0.8 eV, as often high as low. MgO's was about 3 eV too low, and that of an oxide of Al and Ti 1.5 eV too high. So a change in the barrier for electrons between insulators was no better than predicting none.", "caveats": ["By our own rule, a cell is partly crystallised if its cations' strongest Bragg peak is over half a perfect crystal's. Glassy ones have 0.15 to 0.4 of it, and some lie between.", "The hybrid's gaps of these glasses can miss those of real films by about 2 eV either way. Silica's is 9.9 eV against a measured 8.9 (Afanas'ev and Stesmans, 2000), and MgO's barriers on GaN are 2.3 eV for holes and 0.1 for electrons, against a measured 1.2 and 2.8 (Supardan and colleagues, 2019)."], "quench_ps": 13.8, "partly_crystallised": false, "density_g_cm3": 3.05, "optical_permittivity_zz": 2.657, "gap_ev": {"r2scan": 4.555, "hse06": 5.524, "dielectric_dependent_pbe0": 7.416, "dielectric_dependent_pbe0_with_vibrations": 6.949}, "cations": {"Hf": {"anions_around": 5.25, "median_bond_angstrom": 2.071}, "Si": {"anions_around": 3.972, "median_bond_angstrom": 1.624}}, "largest_force_left_ev_angstrom": 0.028, "structure_from_learned_potential": {"lattice_angstrom": [[11.618, 0.0, 0.0], [0.0, 11.618, 0.0], [0.0, 0.0, 11.618]], "sites_fractional": [["Si", 0.8616, 0.34, 0.5959], ["O", 0.3299, 0.9757, 0.5534], ["O", 0.4891, 0.5637, 0.4867], ["O", 0.398, 0.1843, 0.7194], ["O", 0.1706, 0.3866, 0.7669], ["Si", 0.0126, 0.0912, 0.0024], ["Hf", 0.124, 0.4348, 0.1368], ["O", 0.7403, 0.8263, 0.3498], ["O", 0.959, 0.7707, 0.7014], ["O", 0.8696, 0.1764, 0.2983], ["O", 0.1921, 0.2972, 0.0677], ["Si", 0.1948, 0.3548, 0.6307], ["Si", 0.3073, 0.2914, 0.9929], ["O", 0.5013, 0.8648, 0.0194], ["O", 0.3642, 0.9315, 0.2016], ["N", 0.9109, 0.623, 0.9403], ["Si", 0.3976, 0.571, 0.1459], ["Si", 0.3732, 0.8366, 0.1014], ["O", 0.8369, 0.8301, 0.8758], ["Si", 0.0189, 0.7928, 0.5785], ["O", 0.7731, 0.4162, 0.2764], ["O", 0.9921, 0.5368, 0.7253], ["Si", 0.787, 0.157, 0.4062], ["Si", 0.8506, 0.9049, 0.3955], ["O", 0.4357, 0.6979, 0.8839], ["Si", 0.364, 0.697, 0.7587], ["O", 0.9166, 0.3936, 0.8888], ["O", 0.7103, 0.0341, 0.7759], ["O", 0.0077, 0.155, 0.1237], ["O", 0.541, 0.3493, 0.6735], ["O", 0.8109, 0.7614, 0.0949], ["Si", 0.9556, 0.8628, 0.8041], ["Si", 0.5645, 0.6296, 0.5835], ["O", 0.552, 0.3757, 0.393], ["N", 0.0638, 0.7613, 0.0866], ["N", 0.7676, 0.3696, 0.7083], ["Si", 0.5302, 0.2375, 0.3898], ["Si", 0.0275, 0.6292, 0.0361], ["O", 0.9387, 0.2616, 0.6999], ["Si", 0.4497, 0.0344, 0.2585], ["O", 0.2671, 0.5249, 0.1393], ["N", 0.4795, 0.0341, 0.8596], ["N", 0.2295, 0.0339, 0.7526], ["Si", 0.2233, 0.4835, 0.8535], ["Hf", 0.0757, 0.1216, 0.735], ["O", 0.9626, 0.9911, 0.7481], ["O", 0.3195, 0.4111, 0.9218], ["Hf", 0.9293, 0.7498, 0.2102], ["Si", 0.5353, 0.0106, 0.9957], ["Si", 0.5009, 0.2199, 0.1518], ["Si", 0.4351, 0.276, 0.6271], ["O", 0.0446, 0.6606, 0.5341], ["Si", 0.0218, 0.5323, 0.5871], ["N", 0.2955, 0.8111, 0.7284], ["N", 0.9184, 0.4512, 0.5175], ["Si", 0.974, 0.5173, 0.8613], ["Si", 0.7198, 0.6933, 0.3894], ["Si", 0.581, 0.9797, 0.76], ["O", 0.8439, 0.2966, 0.1081], ["Si", 0.1293, 0.8597, 0.0005], ["O", 0.7083, 0.4771, 0.0652], ["O", 0.6223, 0.2879, 0.1576], ["O", 0.9171, 0.8428, 0.4992], ["O", 0.0498, 0.1709, 0.8943], ["O", 0.8518, 0.6472, 0.3499], ["O", 0.6736, 0.0225, 0.9888], ["N", 0.6596, 0.6756, 0.9469], ["O", 0.143, 0.2286, 0.6126], ["O", 0.6372, 0.599, 0.3257], ["N", 0.1043, 0.5252, 0.9457], ["O", 0.3303, 0.3592, 0.5945], ["N", 0.5029, 0.0762, 0.1194], ["O", 0.44, 0.5176, 0.2661], ["O", 0.5949, 0.8475, 0.8057], ["O", 0.6631, 0.7064, 0.5173], ["Si", 0.8511, 0.3026, 0.8076], ["N", 0.0227, 0.3514, 0.2576], ["O", 0.8887, 0.0332, 0.9652], ["Si", 0.5326, 0.512, 0.3663], ["Si", 0.6137, 0.5347, 0.9808], ["O", 0.1248, 0.885, 0.5856], ["O", 0.7857, 0.2084, 0.8836], ["O", 0.3963, 0.7111, 0.1513], ["O", 0.4242, 0.2954, 0.0668], ["O", 0.304, 0.1729, 0.9217], ["O", 0.2824, 0.5828, 0.7792], ["O", 0.6458, 0.5476, 0.6588], ["O", 0.1046, 0.9916, 0.0309], ["O", 0.8037, 0.025, 0.443], ["O", 0.9389, 0.901, 0.2875], ["O", 0.0734, 0.8369, 0.8752], ["Si", 0.7338, 0.3697, 0.1497], ["Si", 0.2468, 0.9181, 0.6569], ["O", 0.2693, 0.8439, 0.0108], ["N", 0.9952, 0.5687, 0.1704], ["O", 0.8193, 0.2411, 0.5105], ["N", 0.4974, 0.9844, 0.3831], ["Si", 0.5512, 0.7665, 0.9083], ["O", 0.6094, 0.4564, 0.8645], ["Si", 0.9394, 0.2456, 0.2004], ["Si", 0.638, 0.4306, 0.7297], ["Si", 0.4585, 0.0046, 0.5148], ["Hf", 0.9183, 0.4773, 0.3282], ["N", 0.4417, 0.1904, 0.2836], ["O", 0.544, 0.9903, 0.626], ["O", 0.4745, 0.194, 0.5156], ["O", 0.4709, 0.6819, 0.6671], ["Si", 0.3476, 0.0965, 0.8143], ["O", 0.6553, 0.1805, 0.3766], ["O", 0.1404, 0.463, 0.5622], ["Si", 0.7704, 0.0697, 0.8998], ["Si", 0.8031, 0.7224, 0.9604], ["O", 0.4912, 0.5376, 0.0473]]}, "structure_after_r2scan": {"lattice_angstrom": [[11.514, -0.219, 0.175], [-0.219, 11.77, 0.011], [0.175, 0.011, 11.517]], "sites_fractional": [["Si", 0.8507, 0.3377, 0.5986], ["O", 0.3342, 0.9507, 0.5482], ["O", 0.5272, 0.5207, 0.5027], ["O", 0.4112, 0.1673, 0.6843], ["O", 0.1638, 0.3876, 0.7707], ["Si", 0.0111, 0.092, 0.9999], ["Hf", 0.1234, 0.4311, 0.1308], ["O", 0.7434, 0.8237, 0.3582], ["O", 0.9448, 0.7673, 0.7024], ["O", 0.8757, 0.1726, 0.3023], ["O", 0.1902, 0.3003, 0.0508], ["Si", 0.1898, 0.3585, 0.6327], ["Si", 0.3111, 0.2999, 0.9783], ["O", 0.4949, 0.8616, 0.0134], ["O", 0.3622, 0.9278, 0.2051], ["N", 0.9102, 0.6226, 0.9466], ["Si", 0.3913, 0.5799, 0.1672], ["Si", 0.3652, 0.8399, 0.0983], ["O", 0.8373, 0.8297, 0.887], ["Si", 0.0139, 0.7873, 0.5801], ["O", 0.7756, 0.408, 0.2831], ["O", 0.9888, 0.5385, 0.7281], ["Si", 0.7821, 0.156, 0.4062], ["Si", 0.8525, 0.9091, 0.3983], ["O", 0.4441, 0.6823, 0.874], ["Si", 0.3672, 0.696, 0.7532], ["O", 0.9076, 0.3952, 0.8917], ["O", 0.715, 0.0306, 0.7685], ["O", 0.008, 0.1588, 0.1197], ["O", 0.5204, 0.3624, 0.7113], ["O", 0.8158, 0.7575, 0.1073], ["Si", 0.9525, 0.8609, 0.8038], ["Si", 0.5728, 0.616, 0.5943], ["O", 0.5479, 0.3858, 0.3279], ["N", 0.0684, 0.7608, 0.0845], ["N", 0.7551, 0.3701, 0.7142], ["Si", 0.5362, 0.2529, 0.3716], ["Si", 0.0284, 0.6279, 0.0401], ["O", 0.9279, 0.2641, 0.7005], ["Si", 0.4495, 0.035, 0.253], ["O", 0.2692, 0.5121, 0.1565], ["N", 0.48, 0.0318, 0.8469], ["N", 0.2309, 0.0323, 0.7457], ["Si", 0.2211, 0.487, 0.8512], ["Hf", 0.0784, 0.1178, 0.7304], ["O", 0.962, 0.9871, 0.7454], ["O", 0.3242, 0.4248, 0.9157], ["Hf", 0.938, 0.7532, 0.2163], ["Si", 0.5288, 0.0069, 0.9849], ["Si", 0.4978, 0.218, 0.139], ["Si", 0.4392, 0.2894, 0.6264], ["O", 0.0374, 0.658, 0.5333], ["Si", 0.0169, 0.5299, 0.5885], ["N", 0.3104, 0.8171, 0.7438], ["N", 0.9129, 0.4488, 0.52], ["Si", 0.97, 0.5183, 0.8653], ["Si", 0.7276, 0.6907, 0.393], ["Si", 0.5849, 0.9713, 0.7526], ["O", 0.8483, 0.2991, 0.1102], ["Si", 0.127, 0.8633, 0.995], ["O", 0.7139, 0.4855, 0.0853], ["O", 0.6262, 0.2799, 0.1364], ["O", 0.9236, 0.85, 0.4995], ["O", 0.0565, 0.168, 0.8891], ["O", 0.8587, 0.647, 0.3545], ["O", 0.6686, 0.0126, 0.9822], ["N", 0.6588, 0.6763, 0.9599], ["O", 0.1377, 0.2326, 0.6108], ["O", 0.6408, 0.6073, 0.3211], ["N", 0.1023, 0.526, 0.9464], ["O", 0.3277, 0.3628, 0.603], ["N", 0.4917, 0.0758, 0.1059], ["O", 0.4242, 0.5649, 0.3014], ["O", 0.598, 0.8428, 0.8043], ["O", 0.6758, 0.691, 0.5257], ["Si", 0.8412, 0.3046, 0.8098], ["N", 0.0243, 0.3521, 0.2583], ["O", 0.8845, 0.0378, 0.9628], ["Si", 0.5358, 0.5173, 0.3629], ["Si", 0.616, 0.5372, 0.0041], ["O", 0.1291, 0.8684, 0.5959], ["O", 0.7769, 0.2064, 0.8865], ["O", 0.3729, 0.713, 0.142], ["O", 0.4215, 0.2957, 0.0601], ["O", 0.3165, 0.1924, 0.8921], ["O", 0.2744, 0.5871, 0.7699], ["O", 0.6373, 0.5607, 0.7005], ["O", 0.0959, 0.9908, 0.029], ["O", 0.7964, 0.0246, 0.4436], ["O", 0.9418, 0.9064, 0.2868], ["O", 0.0733, 0.8385, 0.8688], ["Si", 0.7358, 0.3676, 0.153], ["Si", 0.2502, 0.9084, 0.6639], ["O", 0.2681, 0.8591, 0.0048], ["N", 0.9991, 0.5684, 0.1754], ["O", 0.8062, 0.2378, 0.515], ["N", 0.505, 0.9857, 0.3747], ["Si", 0.5535, 0.7602, 0.9086], ["O", 0.6135, 0.451, 0.8942], ["Si", 0.9407, 0.2458, 0.2009], ["Si", 0.6311, 0.4347, 0.755], ["Si", 0.4656, 0.9705, 0.5078], ["Hf", 0.9209, 0.4766, 0.3281], ["N", 0.4449, 0.1853, 0.2775], ["O", 0.5532, 0.9695, 0.6157], ["O", 0.502, 0.2546, 0.5066], ["O", 0.4609, 0.6778, 0.6436], ["Si", 0.3548, 0.0993, 0.7961], ["O", 0.6583, 0.1896, 0.3607], ["O", 0.1371, 0.4642, 0.5638], ["Si", 0.7681, 0.0683, 0.8955], ["Si", 0.8048, 0.7209, 0.9717], ["O", 0.4948, 0.5401, 0.0793]]}, "run_times": ["r²SCAN and HSE06 on the channel's crystal in our DFT code (8 atoms): 8 s on 16 vCPUs (Intel Xeon).", "melt, quench and vibrations of the glass with PET-MAD, 6 runs (113 atoms): 2,670 to 3,103 s each on 4 vCPUs (AMD EPYC).", "r²SCAN relaxation of the glass in our DFT code, 6 runs (113 atoms): 217 to 506 s each on 16 vCPUs (Intel Xeon).", "levels of the glass in our DFT code, once with HSE06 and twice with dielectric-dependent PBE0, 6 runs (113 atoms): 261 to 676 s each on 16 vCPUs (Intel Xeon).", "melt and quench of the insulator on the channel with PET-MAD, 10 runs (289 atoms): 1,515 to 3,102 s each on 16 vCPUs (AMD EPYC).", "r²SCAN relaxation of the stack in our DFT code, 10 runs (385 atoms): 220 to 1,001 s each on 16 vCPUs (Intel Xeon)."]}